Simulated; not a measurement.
{"formula": "MgCu3Si2", "space_group": "Immm", "property": "electric field gradients and quadrupole couplings", "method": {"name": "r²SCAN", "program": "dft", "known_error": "In our tests on 74 crystals, 83 quadrupole couplings of various elements lay typically 10% from the measured ones, and within 25% four times in five, though small ones can be far off."}, "notes": ["The gradients are for atoms at rest. Vzz is the tensor's principal value of largest size. A coupling is the size of eQVzz/h, for the isotope's tabulated quadrupole moment Q (Stone, IAEA, INDC(NDS)-0833, 2021). A site's number counts its element's sites in the structure's order."], "caution": "Some of these results are doubtful; see the notes after them.", "values": {"sites": {"Mg": {"Vzz_1e21_V_per_m2": -0.68, "asymmetry": 0.44, "isotope": "25Mg", "quadrupole_coupling_size_MHz": 3.25, "highest_NQR_line_MHz": 0.943}, "Cu1": {"Vzz_1e21_V_per_m2": 2.87, "asymmetry": 0.72, "Vzz_axis": "along c", "isotope": "63Cu", "quadrupole_coupling_size_MHz": 15.3, "highest_NQR_line_MHz": 8.28}, "Cu2": {"Vzz_1e21_V_per_m2": -0.81, "asymmetry": 0.18, "Vzz_axis": "at 17° to its shortest bond (to Si)", "isotope": "63Cu", "quadrupole_coupling_size_MHz": 4.31, "highest_NQR_line_MHz": 2.17}, "Si1": {"Vzz_1e21_V_per_m2": 0.41, "asymmetry": 0.7}, "Si2": {"Vzz_1e21_V_per_m2": -2.21, "asymmetry": 0.0}}}, "structure": {"cell": {"a": 3.989, "b": 7.038, "c": 11.903}, "sites": [["Mg", "4i", 0, 0, 0.1326], ["Cu", "4g", 0, 0.3302, 0], ["Cu", "8l", 0, 0.1998, 0.3182], ["Si", "4h", 0, 0.3349, 0.5], ["Si", "4j", 0.5, 0, 0.314]], "relaxed_in": "r²SCAN", "starting_structure": "a calculated one from the Alexandria database"}, "ground_state": {"method": "r²SCAN", "program": "dft", "energy_above_hull_meV_per_atom": 97, "magnetic_order": "none"}, "notes_on_the_results": {"notes": ["By Löwdin's projections, Cu1's d orbitals hold 9.72 electrons, and dxy + dx²−y² − (dxz + dyz)/2 − dz² is −0.01, with z along the axis of Vzz; Cu2's d orbitals hold 9.73 electrons, and dxy + dx²−y² − (dxz + dyz)/2 − dz² is −0.02, with z along the axis of Vzz. These counts move charge from anions to cations, so they compare only between sites with like neighbours, and to about 0.03 electron. A positive imbalance makes Vzz more positive, but uneven p orbitals, which aren't counted, often outweigh it.", "At Mg, Si1 and Si2, a coarser mesh of k-points may change the gradient by up to a quarter, or by 0.04 × 10²¹ V/m² where it is small."]}, "run_times": {"this_property": ["r²SCAN single point with electric field gradients (12 atoms, 1,152 k-points): 15 s on 16 vCPUs (AMD EPYC).", "r²SCAN single point with electric field gradients (12 atoms, 540 k-points): 17 s on 4 vCPUs (AMD EPYC).", "r²SCAN single point (12 atoms, 540 k-points): 25 s on 4 vCPUs (AMD EPYC).", "Together these used 6.8 vCPU-minutes."]}}